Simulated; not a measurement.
{"material": "amorphous Si₀.₉B₀.₁O₁.₉₅ on SiGe", "family": "amorphous insulators on silicon, germanium and other cubic channels", "design": {"channel": "SiGe", "host": "Si", "guest": "B", "share": 0.1, "nitrogen": 0}, "what": "one cell of amorphous Si₀.₉B₀.₁O₁.₉₅", "formula": "B4O78Si36", "method": "Quenched from the melt with the learned potential PET-MAD, which also gave the vibrations, and relaxed with its cell in r²SCAN (our DFT code). The gap with vibrations is from one snapshot, so its difference from the gap at rest is noisy. A gap is at Γ. It passes over one filled level for every 20 anions, and up to as many empty ones that are spread over fewer than ten atoms. The optical permittivity is from r²SCAN in VASP.", "check_against_measurements": {"summary": "This method failed its check, against internal photoemission from one group on 12 channels and photoemission from seven groups on silicon. Between channels, a change in the insulator's conduction edge over the channel's valence edge was 0.68 eV off (root mean square), where 0.5 was allowed and predicting no change gives 0.70. A change of insulator was 0.69 eV off for electrons, against 0.64, and 0.87 for holes, against 0.92. Without silica, both were about twice as far off as predicting no change. Against internal photoemission, the conduction edges of insulators other than silica lay 0.5 eV too low on silicon, on average, and 0.5 eV too high on germanium. Barriers for holes were 0.7 eV too high on average, and Al₂O₃'s and HfO₂'s on silicon 0.9 to 2.3 eV too high. Nine of the alloy channels weren't compared, SiGe among them. The channel's gap, which the barrier for electrons subtracts, is unchecked, as are the density, the permittivity and the bonds.", "properties": {}}, "caveats": ["By our own rule, a cell is partly crystallised if its cations' strongest Bragg peak is over half a perfect crystal's. Glassy ones have 0.15 to 0.4 of it, and some lie between.", "The hybrid's gaps of these glasses can miss those of real films by about 2 eV either way. Silica's is 9.9 eV against a measured 8.9 (Afanas'ev and Stesmans, 2000)."], "quench_ps": 13.8, "partly_crystallised": false, "density_g_cm3": 2.206, "optical_permittivity_zz": 2.143, "gap_ev": {"r2scan": 6.359, "hse06": 7.468, "dielectric_dependent_pbe0": 10.528, "dielectric_dependent_pbe0_with_vibrations": 10.161}, "cations": {"B": {"anions_around": 3.0, "median_bond_angstrom": 1.371}, "Si": {"anions_around": 4.0, "median_bond_angstrom": 1.625}}, "largest_force_left_ev_angstrom": 0.058, "structure_from_learned_potential": {"lattice_angstrom": [[11.986, 0.0, 0.0], [0.0, 11.986, 0.0], [0.0, 0.0, 11.986]], "sites_fractional": [["O", 0.1914, 0.4561, 0.0738], ["Si", 0.9711, 0.5262, 0.3954], ["O", 0.0906, 0.3379, 0.6681], ["O", 0.8034, 0.172, 0.0848], ["O", 0.7404, 0.3391, 0.5414], ["O", 0.0083, 0.2512, 0.2037], ["Si", 0.166, 0.2262, 0.6539], ["B", 0.7642, 0.0845, 0.6482], ["O", 0.7845, 0.3009, 0.2439], ["O", 0.1401, 0.5528, 0.6108], ["O", 0.0634, 0.6839, 0.764], ["Si", 0.1264, 0.4221, 0.9596], ["Si", 0.901, 0.8561, 0.9861], ["O", 0.6852, 0.1229, 0.7217], ["Si", 0.9842, 0.5852, 0.8179], ["Si", 0.3803, 0.0164, 0.9372], ["Si", 0.4297, 0.0164, 0.712], ["Si", 0.0702, 0.7128, 0.0955], ["Si", 0.8018, 0.2269, 0.4976], ["O", 0.2036, 0.7873, 0.4063], ["O", 0.625, 0.7806, 0.8679], ["O", 0.6394, 0.4909, 0.6725], ["Si", 0.0443, 0.4573, 0.6252], ["O", 0.9028, 0.2483, 0.4097], ["B", 0.5657, 0.5781, 0.6867], ["O", 0.3333, 0.9425, 0.4803], ["O", 0.3449, 0.57, 0.1797], ["Si", 0.8571, 0.9029, 0.5502], ["Si", 0.6912, 0.1182, 0.856], ["O", 0.8615, 0.9676, 0.0477], ["O", 0.9024, 0.8832, 0.8534], ["O", 0.009, 0.1188, 0.0251], ["O", 0.5547, 0.5197, 0.1823], ["O", 0.9664, 0.6216, 0.094], ["Si", 0.9821, 0.9069, 0.748], ["Si", 0.202, 0.0047, 0.7891], ["O", 0.9354, 0.9959, 0.485], ["O", 0.2484, 0.0005, 0.9157], ["O", 0.3529, 0.5452, 0.9572], ["O", 0.4506, 0.0838, 0.5991], ["Si", 0.4406, 0.5164, 0.2583], ["Si", 0.2289, 0.8603, 0.5183], ["O", 0.5034, 0.619, 0.5978], ["O", 0.9431, 0.4385, 0.2977], ["O", 0.5905, 0.4221, 0.9853], ["O", 0.1112, 0.9049, 0.7877], ["O", 0.7619, 0.9745, 0.6162], ["O", 0.9863, 0.7809, 0.4076], ["O", 0.3666, 0.2058, 0.2177], ["Si", 0.6159, 0.532, 0.0601], ["O", 0.5229, 0.9204, 0.7312], ["O", 0.603, 0.2576, 0.1228], ["O", 0.5201, 0.3156, 0.6157], ["O", 0.549, 0.2409, 0.3487], ["O", 0.5202, 0.0293, 0.3983], ["O", 0.2199, 0.4006, 0.8636], ["O", 0.0427, 0.3241, 0.9932], ["O", 0.9841, 0.4498, 0.5058], ["Si", 0.6119, 0.1215, 0.3627], ["Si", 0.4712, 0.5388, 0.4913], ["O", 0.0936, 0.7571, 0.2198], ["O", 0.0265, 0.8157, 0.0193], ["Si", 0.3137, 0.4967, 0.8357], ["O", 0.8246, 0.1215, 0.8857], ["O", 0.9545, 0.5005, 0.7173], ["B", 0.886, 0.7317, 0.43], ["O", 0.2935, 0.2713, 0.6342], ["O", 0.615, 0.2173, 0.9089], ["O", 0.0858, 0.5936, 0.3667], ["O", 0.428, 0.0888, 0.8288], ["O", 0.8413, 0.1613, 0.6083], ["O", 0.1718, 0.1347, 0.7559], ["O", 0.3887, 0.0794, 0.0535], ["O", 0.417, 0.2863, 0.0141], ["O", 0.5804, 0.4625, 0.4661], ["Si", 0.7147, 0.2073, 0.1759], ["Si", 0.3933, 0.3631, 0.6369], ["Si", 0.6246, 0.396, 0.5752], ["Si", 0.1774, 0.6586, 0.6884], ["O", 0.0589, 0.5257, 0.9114], ["O", 0.8061, 0.8025, 0.4732], ["Si", 0.4087, 0.0564, 0.473], ["Si", 0.0973, 0.7282, 0.35], ["O", 0.5714, 0.6379, 0.9896], ["Si", 0.2737, 0.5638, 0.0668], ["O", 0.6765, 0.0982, 0.2468], ["Si", 0.0367, 0.0403, 0.565], ["O", 0.4539, 0.9029, 0.9387], ["O", 0.191, 0.6699, 0.0514], ["O", 0.4037, 0.3932, 0.3065], ["Si", 0.4171, 0.2591, 0.328], ["Si", 0.5542, 0.2938, 0.0027], ["O", 0.6482, 0.9973, 0.8993], ["Si", 0.8775, 0.0942, 0.0076], ["O", 0.2041, 0.2097, 0.0804], ["O", 0.873, 0.6168, 0.8876], ["O", 0.3593, 0.1761, 0.4237], ["O", 0.2711, 0.6078, 0.7712], ["O", 0.2279, 0.7622, 0.6166], ["O", 0.3037, 0.9646, 0.7072], ["O", 0.8713, 0.6194, 0.4135], ["Si", 0.0688, 0.2255, 0.0826], ["O", 0.7518, 0.5513, 0.0706], ["O", 0.3996, 0.4285, 0.7568], ["O", 0.4433, 0.5942, 0.3712], ["Si", 0.3397, 0.2, 0.0886], ["O", 0.7075, 0.1406, 0.4536], ["Si", 0.5654, 0.8989, 0.8589], ["B", 0.582, 0.676, 0.8827], ["O", 0.8132, 0.7622, 0.0278], ["O", 0.1026, 0.1584, 0.5522], ["O", 0.9832, 0.0315, 0.6916], ["Si", 0.9134, 0.3074, 0.2863], ["O", 0.131, 0.9452, 0.5505], ["O", 0.3723, 0.4564, 0.5389], ["O", 0.5492, 0.6168, 0.7921], ["O", 0.9313, 0.8346, 0.6442], ["Si", 0.8495, 0.6318, 0.0226]]}, "structure_after_r2scan": {"lattice_angstrom": [[11.85, -0.265, 0.417], [-0.265, 12.063, 0.31], [0.417, 0.31, 12.152]], "sites_fractional": [["O", 0.1805, 0.4588, 0.0674], ["Si", 0.9728, 0.5281, 0.4133], ["O", 0.0837, 0.3241, 0.6772], ["O", 0.8156, 0.1775, 0.0901], ["O", 0.7522, 0.3493, 0.5512], ["O", 0.0146, 0.2665, 0.2065], ["Si", 0.1652, 0.2202, 0.6597], ["B", 0.7729, 0.0806, 0.6513], ["O", 0.796, 0.3252, 0.2297], ["O", 0.1503, 0.5374, 0.6201], ["O", 0.0653, 0.6742, 0.7563], ["Si", 0.1209, 0.4228, 0.9575], ["Si", 0.8947, 0.8566, 0.998], ["O", 0.7066, 0.1205, 0.7347], ["Si", 0.9796, 0.5774, 0.8179], ["Si", 0.3671, 0.0103, 0.9394], ["Si", 0.4277, 0.0202, 0.7165], ["Si", 0.0684, 0.7145, 0.0904], ["Si", 0.7989, 0.2364, 0.5015], ["O", 0.1887, 0.8099, 0.3949], ["O", 0.6206, 0.7878, 0.8603], ["O", 0.6444, 0.5071, 0.6562], ["Si", 0.0448, 0.4454, 0.6355], ["O", 0.895, 0.2551, 0.4014], ["B", 0.5706, 0.5921, 0.6606], ["O", 0.3328, 0.9425, 0.481], ["O", 0.3335, 0.5669, 0.1709], ["Si", 0.8539, 0.8964, 0.5633], ["Si", 0.7069, 0.111, 0.8668], ["O", 0.8559, 0.963, 0.0622], ["O", 0.8899, 0.8859, 0.8671], ["O", 0.0155, 0.1114, 0.0482], ["O", 0.5392, 0.5082, 0.1541], ["O", 0.9626, 0.6208, 0.0904], ["Si", 0.9711, 0.905, 0.7566], ["Si", 0.1968, 0.9943, 0.7953], ["O", 0.9419, 0.9885, 0.4928], ["O", 0.2343, 0.9887, 0.921], ["O", 0.3524, 0.5515, 0.9471], ["O", 0.4423, 0.0882, 0.5996], ["Si", 0.4291, 0.5085, 0.2417], ["Si", 0.2208, 0.8615, 0.5106], ["O", 0.511, 0.6219, 0.5691], ["O", 0.9509, 0.4522, 0.3101], ["O", 0.6026, 0.412, 0.967], ["O", 0.0995, 0.8978, 0.791], ["O", 0.7592, 0.9723, 0.6227], ["O", 0.9698, 0.7844, 0.3886], ["O", 0.3755, 0.1871, 0.2196], ["Si", 0.6157, 0.5214, 0.0371], ["O", 0.5284, 0.9368, 0.7349], ["O", 0.6153, 0.2613, 0.1225], ["O", 0.5254, 0.3234, 0.6203], ["O", 0.5434, 0.253, 0.3449], ["O", 0.5197, 0.0405, 0.4027], ["O", 0.217, 0.4118, 0.8583], ["O", 0.0476, 0.3114, 0.991], ["O", 0.9902, 0.4433, 0.5175], ["Si", 0.611, 0.1415, 0.3723], ["Si", 0.4836, 0.5353, 0.4724], ["O", 0.096, 0.7515, 0.2115], ["O", 0.0226, 0.8207, 0.022], ["Si", 0.3174, 0.5075, 0.8277], ["O", 0.8384, 0.1149, 0.8996], ["O", 0.9515, 0.4886, 0.7267], ["B", 0.879, 0.7273, 0.4426], ["O", 0.2943, 0.2744, 0.6432], ["O", 0.63, 0.2068, 0.9161], ["O", 0.0864, 0.6071, 0.3826], ["O", 0.4187, 0.0898, 0.83], ["O", 0.8485, 0.1581, 0.5952], ["O", 0.1686, 0.1227, 0.7584], ["O", 0.3719, 0.0668, 0.0548], ["O", 0.4293, 0.2731, 0.0173], ["O", 0.5965, 0.4637, 0.4563], ["Si", 0.7274, 0.2237, 0.1775], ["Si", 0.3969, 0.368, 0.6374], ["Si", 0.6335, 0.4065, 0.5721], ["Si", 0.1818, 0.651, 0.6814], ["O", 0.043, 0.5168, 0.9145], ["O", 0.8031, 0.7931, 0.4971], ["Si", 0.4041, 0.06, 0.4777], ["Si", 0.0898, 0.7382, 0.3432], ["O", 0.5818, 0.6194, 0.9536], ["Si", 0.2685, 0.5666, 0.0583], ["O", 0.6927, 0.1208, 0.2654], ["Si", 0.0383, 0.0382, 0.5697], ["O", 0.4425, 0.9009, 0.9385], ["O", 0.1894, 0.6725, 0.0404], ["O", 0.3853, 0.3841, 0.293], ["Si", 0.4102, 0.2545, 0.3232], ["Si", 0.5676, 0.2849, 0.0025], ["O", 0.6478, 0.992, 0.9092], ["Si", 0.884, 0.091, 0.0218], ["O", 0.2092, 0.2126, 0.0924], ["O", 0.8723, 0.6236, 0.8873], ["O", 0.3498, 0.1741, 0.4271], ["O", 0.2794, 0.6184, 0.7618], ["O", 0.2256, 0.7548, 0.598], ["O", 0.3041, 0.9552, 0.7182], ["O", 0.8704, 0.6129, 0.4439], ["Si", 0.0734, 0.2242, 0.0908], ["O", 0.7474, 0.5413, 0.0657], ["O", 0.4023, 0.4412, 0.7474], ["O", 0.4522, 0.5796, 0.3502], ["Si", 0.3425, 0.1882, 0.0948], ["O", 0.6881, 0.1643, 0.4718], ["Si", 0.5614, 0.9031, 0.8602], ["B", 0.5862, 0.6791, 0.8555], ["O", 0.8067, 0.7546, 0.0385], ["O", 0.1112, 0.1563, 0.5566], ["O", 0.9757, 0.029, 0.6956], ["Si", 0.9178, 0.325, 0.2837], ["O", 0.1299, 0.9429, 0.5608], ["O", 0.3815, 0.4516, 0.5299], ["O", 0.5536, 0.6436, 0.7571], ["O", 0.9204, 0.8313, 0.6609], ["Si", 0.8479, 0.6298, 0.0222]]}, "run_times": ["r²SCAN and HSE06 on the channel's crystal in our DFT code (8 atoms): 40 s on 16 vCPUs (AMD EPYC).", "melt, quench and vibrations of the glass with PET-MAD, 6 runs (118 atoms): 2,269 to 2,342 s each on 4 vCPUs (AMD EPYC).", "r²SCAN relaxation of the glass in our DFT code, 6 runs (118 atoms): 123 to 298 s each on 16 vCPUs (AMD EPYC).", "levels of the glass in our DFT code, once with HSE06 and twice with dielectric-dependent PBE0, 6 runs (118 atoms): 240 to 403 s each on 16 vCPUs (AMD EPYC, Intel Xeon).", "melt and quench of the insulator on the channel with PET-MAD, 10 runs (234 atoms): 546 to 1,451 s each on 16 vCPUs (AMD EPYC, Intel Xeon).", "r²SCAN relaxation of the stack in our DFT code, 10 runs (234 atoms): 187 to 462 s each on 16 vCPUs (AMD EPYC, Intel Xeon)."]}